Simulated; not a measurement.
{"formula": "CaAl12O19", "space_group": "P6_3mc", "property": "surface energy and band edges", "of": {"face": "(1 0 -1 1)", "terminations": ["Ca, with 2 O at 0.16 Å, 3 O (out of 5 O) at 0.30 Å, 3 Al (out of Al3O2) at 0.63 Å, 2 Al (out of Al2O2) at 0.88 Å, AlO4 (out of Al2O4) at 1.27 Å and 2 O at 1.49 Å beneath it as cut", "Al (out of Al2O4), with 2 O (out of Al2O2) at 0.44 Å, 2 O (out of Al3O2) at 0.72 Å, 2 O (out of 5 O) at 1.02 Å and 2 Al at 1.41 Å beneath it as cut"]}, "method": {"name": "r²SCAN on a slab", "program": "dft"}, "notes": ["The cut isn't flat, but goes round some atoms.", "The slab's two sides differ, so its energy and stress are their means, and any pair of numbers is in the order of the terminations.", "The slab is bare and stoichiometric. A learned potential (PET-OMat) chose its cut.", "The remaining notes are on the crystal's structure and ground state.", "The gap in r²SCAN is typically 20 to 30% too narrow, by our tests."], "caution": "Some of these results are doubtful; see the notes after them.", "values": {"mean_surface_energy_J_per_m2": null, "ionisation_energy_eV": null, "electron_affinity_eV": null}, "structure": {"cell": {"a": 5.557, "c": 21.905}, "sites": [["Ca", "2b", "1/3", "2/3", 0.0007], ["Al", "2a", 0, 0, 0.0143], ["Al", "2a", 0, 0, 0.2553], ["Al", "2b", "1/3", "2/3", 0.2832], ["Al", "2b", "1/3", "2/3", 0.4466], ["Al", "2b", "1/3", "2/3", 0.5644], ["Al", "2b", "1/3", "2/3", 0.7271], ["Al", "6c", 0.1677, 0.8323, 0.8645], ["Al", "6c", 0.1693, 0.8307, 0.1463], ["O", "2a", 0, 0, 0.1048], ["O", "2a", 0, 0, 0.4027], ["O", "2b", "1/3", "2/3", 0.2005], ["O", "2b", "1/3", "2/3", 0.8097], ["O", "6c", 0.1547, 0.8453, 0.7026], ["O", "6c", 0.1556, 0.8444, 0.3067], ["O", "6c", 0.1811, 0.8189, 0.5059], ["O", "6c", 0.4965, 0.5035, 0.9047], ["O", "6c", 0.497, 0.503, 0.1064]], "relaxed_in": "r²SCAN", "starting_structure": "a calculated one from the Alexandria database", "slab": {"atoms": 320, "thickness_A": 23.5, "surface_cell": {"a": 5.56, "b": 22.6, "gamma": 82.9}}}, "ground_state": {"method": "r²SCAN", "program": "dft", "energy_above_hull_meV_per_atom": 2, "magnetic_order": "none"}, "notes_on_the_results": {"notes": ["As cut, the slab has an electric field inside, from a polar cut or from charge that passes between its sides, and it wasn't relaxed. Another termination of this face needn't have one. Such a field tilts a slab's levels, and makes its energy depend on its thickness. So its figures are unreliable, and none is given as a value.", "The cut breaks 15.2 Al–O (1.75 to 2.01 Å) and 5.6 Ca–O (2.62 to 2.80 Å) bonds per nm², besides 0.8 Al–O (2.44 Å) contacts, for the two new faces together."], "on_the_method": {"known_error": "None applies, since it gives no value."}}, "run_times": {"this_property": ["The learned potential PET-OMat, first guess at the structure, which DFT may not use (64 atoms): 11 s on 4 vCPUs (Intel Xeon).", "The learned potential PET-OMat, screening and relaxations of candidate slabs, 8 runs: from 10 s (at most 128 atoms) to 15 min (at most 200 atoms, 4 faces) on 16 vCPUs, summing to 49 min.", "r²SCAN single point, 14 runs: from 18 s (64 atoms, 300 k-points) to 13 min (320 atoms, 30 k-points, cell with vacuum) on 16 vCPUs, summing to 52 min.", "r²SCAN single point, 4 runs (64 atoms): from 57 s (20 k-points) to 2.0 min (24 k-points) on 4 vCPUs (Intel Xeon), summing to 5.2 min.", "r²SCAN single point, 2 runs (320 atoms, 30 k-points, cell with vacuum): 21 to 30 min each on 32 vCPUs (Intel Xeon).", "r²SCAN relaxation in a fixed cell, 2 runs (3 k-points, cell with vacuum, 8 steps): 98 s (320 atoms) and 2.2 min (192 atoms) on 16 vCPUs.", "r²SCAN single point with band energies (320 atoms, 4 k-points, bands at 14 k-points, cell with vacuum): 12 min on 16 vCPUs (Intel Xeon).", "r²SCAN single point with band energies (64 atoms, 16 k-points, bands at 1 k-point): 39 s on 4 vCPUs (Intel Xeon).", "HSE06 single point, 2 runs: 55 s (64 atoms, 16 k-points) and 3.6 min (192 atoms, 3 k-points, cell with vacuum) on 16 vCPUs.", "Together these used 60 vCPU-hours.", "These runs were for 6 cuts of its faces together."]}}